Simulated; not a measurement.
{"case": "Cl as an interstitial at the interface of NiSi(001) on Si(001)", "method": "The results below are calculated by density functional theory, and not measured. Each follows the name of its functional. The learned potential PET-MAD relaxed 360 starting structures. From its lowest, the roomiest holes, forms found in other regions and displacements of the best, r²SCAN in our DFT code (PAW, 500 eV, Gaussian smearing of 0.1 eV) relaxed 37 to 0.02 eV/Å on a shifted 3×2 k-mesh, and gave the listed sites' values on 5×4. The slab has a dipole correction. Its two ends are held, at the distance that PET-MAD's relaxation or else the clean cell gave, unless r²SCAN's stress across it was over 0.3 GPa and so reset that. HSE06, also in our DFT code, ran on the whole cell at r²SCAN's structures. Its value is its difference from r²SCAN on 3×2, added to r²SCAN's. Taking that on 2×2 instead moves the energies and shifts that are given by up to 0.05 eV. For 3 of HSE06's sites our DFT code warned that a state with a gap or unpaired electrons might lie lower, which wasn't pursued. Band edges are the bulk crystal's in the same functional, placed in the cell by the potential at its atoms. For the lower density, only each region's lowest site, and any undistorted rival of a distorted one, were relaxed again by r²SCAN in a wider cell, with spin where they had it and values on 2×3. The meshes leave a change of under about 0.03 eV between the densities unresolved. A site has spin only where a moment is given. Nothing has spin–orbit coupling.", "check_against_measurements": "This method failed its check against measurements: r²SCAN missed 14 segregation and partition energies at silicides and germanides by 0.46 eV (root mean square), against 0.28 eV for guessing zero, though nearly all of those rest on one study each and about half weren't at equilibrium. Its shifts at the lowest site missed 22 measured changes in the effective barrier, mostly at unknown densities of dopant, by 0.26 eV, against 0.29 eV for guessing no change, and had the right sign for only 11 of the 15 that were 0.1 eV or more. No measurement tested the segregation energy from the semiconductor's interior, which site is lowest, the barriers themselves, or any value in HSE06 or at the lower density.", "numerical_checks": "In 24 cases at contacts, r²SCAN single points in VASP came within 0.08 eV of our DFT code's for one segregation energy each and any shift, and a finer k-mesh moved those by up to 0.04 eV. A longer search found no lower site for that energy but for a form of Se in Si that only a dense sheet can take. A slab thinner by a fifth moved four dopants' energies at one contact by up to 0.07 eV from the semiconductor's interior and 0.13 eV from the metal's.", "limits": "This is one ordered interface at 0 K, with one dopant atom in each cell. It has no steps, dislocations, vacancies, clusters or second phases, which can dominate a real sample, and nothing tests whether so much of the dopant would dissolve.", "interface": "Calculated figures here are r²SCAN's, unless another method is named. NiSi (MnP type, space group Pnma, with a = 5.11, b = 3.35 and c = 5.57 Å before straining) is laid with its (001) face on Si(001), and its [2 1 0] direction along the semiconductor's [0 1 0]. The semiconductor has r²SCAN's own lattice, and the contact is strained to fit it, by +1.3% along that direction and +2.7% across it, with a shear strain of 0.5%. That leaves it under a mean tension of 3.5 GPa, which a relaxed film lacks. That stress lowers a dopant's energy inside the contact by about 0.11 eV for each 5 Å³ that it adds, and does the opposite for one that shrinks the crystal. This orientation was picked because it fits a small cell, and needn't be the one in which a real film grows. The Si ends in a plane of 5 Si (a whole one has 6), with 1 bond between those atoms. The next plane has 1 Ni, and the one over it 6 Si. At the interface, 1 Si and 1 Ni lie off the contact's own sites, and are counted with it. The bonds from the semiconductor to the contact, up to 1.2 times the sum of the covalent radii, are 8 Si–Ni of 2.30 to 2.79 Å and 7 Si–Si of 2.32 to 2.61 Å. The slab has 30 Å of the semiconductor under 17 Å of the contact. The contact's far face is held on the strained crystal's sites, and is bare. Hydrogen closes every bond of the semiconductor's far face. The learned potential PET-MAD searched over where each crystal ends and how the two lie, with single atoms of Ni and Si added or removed, and r²SCAN relaxed 10 of its lowest structures. The lowest of those was taken. Short anneals with that potential then found no lower arrangement of the same atoms, and in r²SCAN another is only 0.07 eV higher. The search may have missed a lower structure, and kept only abrupt ones, so any mixing or further reaction of the two crystals is left out. The structure wasn't compared with a measured one.", "definitions": "The segregation energy is that of the cell with Cl on the lowest site found at the interface, less that with it on the lowest found in one side's interior, both as an interstitial. It is negative where the dopant prefers the interface, which reaches from about 3.4 Å under the boundary to 3.7 Å over it. The boundary is the height at which Si, below, meets NiSi. The energies in sites count from that lowest site at the interface. Every cell is neutral and has one dopant, so in an interior too the dopants form a sheet. Its carriers can pass to the other side, 1 to 2 nm away, so that reference isn't a bulk crystal's at a set Fermi level. The shift is the doped cell's barrier for electrons less the clean cell's, from the electrostatic potential at the deep atoms of each side, so that it includes any band bending in the first 1 to 2 nm. The barrier for holes changes by as much the other way. A barrier lies between the Fermi level and a band edge of bulk Si, and is negative where the Fermi level is in that band. Cl was also tried in place of Ni or Si, with DFT only where the potential put that near the lowest. Sites that replace different atoms are compared at the chemical potentials that the crystals Si and NiSi set.", "warnings": ["In r²SCAN the fit leaves NiSi under a mean tension of 3.5 GPa, which can move a misfitting dopant's energy there by tenths of an eV from a relaxed film's.", "Some of these results are doubtful; see the notes after them."], "dopant_density_in_1e14_per_cm2": 1.12, "segregation_energy_eV": {"from the interior of Si": {"r2SCAN": -2.87, "HSE06": -2.9}, "from the interior of NiSi": {"r2SCAN": -4.86, "HSE06": -5.09}}, "electron_barrier_shift_eV": {"r2SCAN": -0.13, "HSE06": -0.15}, "lowest_site_at_the_interface": {"relaxed_in": "r2SCAN", "place": "the interface", "sort": "as an interstitial", "height_over_the_boundary_A": -0.6, "neighbours": "1 Si at 2.13 Å", "largest_move_of_another_atom_A": 1.4}, "partition_energy_eV": {"inside NiSi less inside Si": {"r2SCAN": 1.99, "HSE06": 2.19}}, "barriers_eV": {"r2SCAN": {"clean": {"for electrons": 0.67, "for holes": 0.11}, "doped": {"for electrons": 0.54, "for holes": 0.24}}, "HSE06": {"clean": {"for electrons": 0.9, "for holes": 0.25}, "doped": {"for electrons": 0.75, "for holes": 0.4}}}, "at_a_lower_density_in_r2SCAN": {"dopant_density_in_1e14_per_cm2": 0.56, "segregation_energy_eV": {"from the interior of Si": -2.72, "from the interior of NiSi": -4.87}, "electron_barrier_shift_eV": -0.06, "neighbours_at_the_interface": "1 Si at 2.13 Å"}, "over_all_sorts_of_site_in_r2SCAN": {"lowest_sort": {"at the interface": "as an interstitial", "inside Si": "as an interstitial", "inside NiSi": "in place of Si"}, "segregation_energy_eV": {"from the interior of Si": -2.87, "from the interior of NiSi": -2.99}, "electron_barrier_shift_eV": -0.13}, "sites": [{"relaxed_in": "r2SCAN", "place": "the interior of Si", "sort": "as an interstitial", "height_over_the_boundary_A": -15.7, "neighbours": "2 Si at 2.16 Å", "largest_move_of_another_atom_A": 0.8, "counts_as_the_interface": false, "energy_eV": {"r2SCAN": 2.87, "HSE06": 2.9}, "raises_the_upper_ends_levels_against_the_lowers_by_eV": {"r2SCAN": 0.74}}, {"relaxed_in": "r2SCAN", "place": "the interior of Si", "sort": "as an interstitial", "height_over_the_boundary_A": -14.3, "neighbours": "2 Si at 2.16 Å", "largest_move_of_another_atom_A": 0.8, "counts_as_the_interface": false, "energy_eV": {"r2SCAN": 2.95}, "raises_the_upper_ends_levels_against_the_lowers_by_eV": {"r2SCAN": 0.73}}, {"relaxed_in": "r2SCAN", "place": "the interface", "sort": "as an interstitial", "height_over_the_boundary_A": -0.6, "neighbours": "1 Si at 2.13 Å", "largest_move_of_another_atom_A": 1.4, "counts_as_the_interface": true, "energy_eV": {"r2SCAN": 0.0, "HSE06": 0.0}, "electron_barrier_shift_eV": {"r2SCAN": -0.13, "HSE06": -0.15}}, {"relaxed_in": "r2SCAN", "place": "the interface", "sort": "as an interstitial", "height_over_the_boundary_A": -0.5, "neighbours": "2 Si at 2.14 to 2.43 Å", "largest_move_of_another_atom_A": 1.0, "counts_as_the_interface": true, "energy_eV": {"r2SCAN": 0.5}, "electron_barrier_shift_eV": {"r2SCAN": -0.11}}, {"relaxed_in": "r2SCAN", "place": "the first atomic layer of Si", "sort": "in place of Si", "height_over_the_boundary_A": -0.3, "neighbours": "1 Si at 2.17 Å and 1 Ni at 2.53 Å", "replaces_atom": 120, "moved_off_that_site_A": 0.7, "largest_move_of_another_atom_A": 0.6, "counts_as_the_interface": true, "energy_eV": {"r2SCAN": 0.09}, "electron_barrier_shift_eV": {"r2SCAN": -0.27}}, {"relaxed_in": "r2SCAN", "place": "the interface", "sort": "as an interstitial", "height_over_the_boundary_A": -0.1, "neighbours": "1 Si at 2.12 Å", "largest_move_of_another_atom_A": 0.9, "counts_as_the_interface": true, "energy_eV": {"r2SCAN": 0.4}, "electron_barrier_shift_eV": {"r2SCAN": 0.04}}, {"relaxed_in": "r2SCAN", "place": "the interface", "sort": "as an interstitial", "height_over_the_boundary_A": 0.1, "neighbours": "1 Si at 2.17 Å and 1 Ni at 2.23 Å", "largest_move_of_another_atom_A": 0.9, "counts_as_the_interface": true, "energy_eV": {"r2SCAN": 0.19}, "electron_barrier_shift_eV": {"r2SCAN": 0.0}}, {"relaxed_in": "r2SCAN", "place": "the interior of NiSi", "sort": "as an interstitial", "height_over_the_boundary_A": 6.6, "neighbours": "3 Ni at 2.13 to 2.20 Å and 1 Si at 2.17 Å", "largest_move_of_another_atom_A": 1.0, "counts_as_the_interface": false, "energy_eV": {"r2SCAN": 4.86, "HSE06": 5.09}}, {"relaxed_in": "r2SCAN", "place": "the interior of NiSi", "sort": "as an interstitial", "height_over_the_boundary_A": 6.8, "neighbours": "3 Ni at 2.15 to 2.21 Å", "largest_move_of_another_atom_A": 1.6, "counts_as_the_interface": false, "energy_eV": {"r2SCAN": 4.99}}, {"relaxed_in": "r2SCAN", "place": "the interior of NiSi", "sort": "in place of Si", "height_over_the_boundary_A": 8.7, "neighbours": "6 Ni at 2.22 to 2.62 Å", "replaces_atom": 211, "counts_as_the_interface": false, "energy_eV": {"r2SCAN": 2.99}}, {"relaxed_in": "r2SCAN", "place": "the interior of NiSi", "sort": "in place of Si", "height_over_the_boundary_A": 9.4, "neighbours": "6 Ni at 2.23 to 2.65 Å", "replaces_atom": 249, "counts_as_the_interface": false, "energy_eV": {"r2SCAN": 2.99}}], "change_in_an_electrons_potential_energy": {"about": "In r²SCAN, with the dopant on that lowest site: the median over the other atoms in slices of 4 Å, against the deep atoms of Si.", "height_over_the_boundary_A": [-29, -26, -22, -18, -14, -10, -5, -2, 2, 6, 10, 14, 16], "eV": [0.0, 0.0, 0.0, 0.0, 0.0, 0.0, -0.02, -0.07, 0.08, 0.13, 0.13, 0.13, 0.13]}, "structures": {"about": "Cartesian positions in Å, both relaxed in r²SCAN. The doped one has the lowest site at the interface, and began from PET-MAD's relaxed structure. Atoms count from 1.", "cell": [[3.8496, 7.6993, 0.0], [-7.6993, 7.6993, 0.0], [0.0, 0.0, 60.9708]], "boundary_z": 37.75, "held_atoms": [1, 2, 9, 10, 17, 18, 25, 26, 33, 34, 41, 42, 49, 50, 51, 52, 53, 54, 55, 56, 57, 58, 59, 60, 204, 205, 206, 207, 220, 221, 222, 223, 236, 237, 238, 239, 252, 253, 254, 255, 268, 269, 270, 271], "clean": ["Si 3.535 7.681 7.873", "Si 0.033 1.907 9.158", "Si -5.745 5.756 10.518", "Si -5.783 7.681 11.877", "Si -0.008 11.530 13.237", "Si -3.854 5.755 14.597", "Si 1.920 9.605 15.958", "Si -1.929 3.830 17.319", "Si -0.315 3.832 7.873", "Si 0.033 5.756 9.159", "Si -5.746 9.605 10.518", "Si 1.917 3.831 11.877", "Si -3.858 7.680 13.237", "Si -3.854 9.605 14.598", "Si -1.929 5.755 15.958", "Si -1.929 7.679 17.318", "Si -0.315 7.681 7.873", "Si 0.033 9.606 9.159", "Si 1.954 5.756 10.518", "Si 1.917 7.681 11.877", "Si -3.858 11.530 13.237", "Si -3.854 13.454 14.597", "Si -1.929 9.605 15.958", "Si -1.929 11.529 17.319", "Si -0.315 11.531 7.873", "Si -3.817 5.756 9.159", "Si -1.896 1.906 10.518", "Si -1.933 3.831 11.877", "Si 3.842 7.680 13.237", "Si -0.005 1.906 14.597", "Si -1.930 13.454 15.958", "Si -5.779 7.679 17.318", "Si -4.165 7.681 7.873", "Si -3.817 9.606 9.159", "Si -1.896 5.756 10.518", "Si -1.933 7.681 11.877", "Si -0.008 3.831 13.237", "Si -0.005 5.755 14.597", "Si -5.779 9.605 15.958", "Si -5.779 11.529 17.319", "Si -4.164 11.531 7.873", "Si -3.816 13.456 9.159", "Si -1.896 9.605 10.518", "Si -1.933 11.530 11.877", "Si -0.008 7.680 13.237", "Si -0.005 9.605 14.598", "Si 1.920 5.755 15.958", "Si 1.920 7.679 17.318", "H 2.062 7.680 7.670", "H -7.448 7.681 6.500", "H 0.252 3.832 6.500", "H -1.788 3.831 7.670", "H -1.788 7.683 7.670", "H 0.252 7.680 6.501", "H -1.788 11.531 7.670", "H -3.599 3.832 6.500", "H -5.638 7.681 7.670", "H -3.597 7.682 6.500", "H -5.637 11.531 7.671", "H -3.597 11.531 6.501", "Si -3.854 15.378 18.679", "Si -0.004 1.904 20.039", "Si -1.928 13.454 21.402", "Si -5.778 7.680 22.763", "Si -0.003 11.527 24.118", "Si -3.856 5.751 25.477", "Si 1.924 9.603 26.849", "Si -1.931 3.830 28.212", "Si -3.853 15.369 29.562", "Si -0.005 3.830 18.680", "Si -0.004 5.755 20.040", "Si -5.779 9.603 21.399", "Si -5.778 11.527 22.759", "Si -3.853 7.681 24.125", "Si -3.852 9.607 25.487", "Si -1.932 5.746 26.836", "Si -1.925 7.673 28.185", "Si -0.009 3.836 29.577", "Si -0.004 7.679 18.678", "Si -0.004 9.603 20.039", "Si 1.921 5.755 21.402", "Si 1.921 7.679 22.764", "Si -3.852 11.526 24.119", "Si -3.852 13.449 25.479", "Si -1.923 9.611 26.846", "Si -1.925 11.536 28.213", "Si -0.003 7.657 29.543", "Si -0.004 11.529 18.680", "Si -3.854 5.755 20.040", "Si 1.921 9.602 21.400", "Si -1.928 3.829 22.758", "Si -3.853 15.379 24.125", "Si -0.003 1.907 25.485", "Si -1.929 13.452 26.841", "Si -5.780 7.679 28.197", "Si -0.003 11.531 29.582", "Si -3.854 7.679 18.678", "Si -3.854 9.603 20.039", "Si -1.929 5.756 21.401", "Si -1.928 7.680 22.763", "Si -0.004 3.827 24.118", "Si -0.004 5.748 25.481", "Si -5.779 9.610 26.848", "Si -5.777 11.531 28.218", "Si -3.848 7.685 29.541", "Si -3.854 11.529 18.680", "Si -3.853 13.454 20.041", "Si -1.929 9.602 21.399", "Si -1.928 11.526 22.758", "Si -0.003 7.679 24.126", "Si 0.000 9.606 25.484", "Si 1.923 5.744 26.839", "Si 1.926 7.666 28.195", "Si -3.847 11.535 29.580", "Si -0.022 1.896 30.914", "Si -5.741 5.768 32.292", "Si -5.772 7.706 33.649", "Si 0.009 11.466 35.071", "Si -4.063 5.712 36.398", "Si -1.727 1.905 37.974", "Si -0.002 5.762 30.946", "Si -5.784 9.593 32.247", "Si -5.773 11.502 33.606", "Si -3.907 7.696 35.088", "Si -3.691 9.689 36.354", "Si -2.002 5.783 37.556", "Si -0.018 9.568 30.900", "Si 1.926 5.772 32.310", "Si 1.911 7.706 33.685", "Si -3.771 11.503 34.866", "Si -3.848 13.397 36.214", "Si -2.267 7.785 38.707", "Si -3.834 5.784 30.920", "Si 1.890 9.587 32.263", "Si -1.997 3.822 33.589", "Si 0.010 0.012 35.015", "Si 0.012 1.956 36.363", "Si -2.168 13.195 37.837", "Si -3.844 9.594 30.916", "Si -1.930 5.791 32.313", "Si -1.928 7.685 33.750", "Si -0.072 3.782 34.877", "Si -0.032 5.691 36.228", "Si -5.747 10.341 37.471", "Si -3.840 13.460 30.950", "Si -1.921 9.555 32.285", "Si -1.840 11.497 33.589", "Si 0.027 7.764 35.120", "Si 0.037 9.645 36.636", "Si 1.928 5.040 37.331", "Ni -5.861 9.662 39.691", "Ni 0.779 4.334 40.373", "Si -3.802 9.717 38.960", "Si -4.628 11.447 40.749", "Ni -2.969 8.458 42.410", "Ni -4.143 10.689 43.003", "Si -5.232 9.022 41.822", "Si 1.263 3.597 43.589", "Ni -0.466 6.515 39.768", "Ni -1.244 9.086 40.318", "Si 1.891 6.129 39.381", "Si 0.825 8.195 40.809", "Ni 2.346 5.218 42.394", "Ni 1.210 7.523 43.044", "Si 0.089 5.824 41.917", "Si -1.030 8.241 43.635", "Ni -2.566 11.567 39.612", "Ni -3.786 13.638 40.447", "Si -0.415 10.983 39.132", "Si -5.179 5.426 40.746", "Ni 0.052 9.830 42.382", "Ni -1.050 12.223 43.012", "Si -2.165 10.650 41.739", "Si -3.324 12.884 43.521", "Ni 2.879 8.185 39.696", "Ni -2.376 2.676 40.278", "Si -6.408 7.429 39.241", "Si -0.033 2.162 40.918", "Ni -6.016 6.835 42.350", "Ni 0.485 1.402 43.096", "Si 3.219 7.462 41.904", "Si -1.842 2.031 43.618", "Ni -3.042 5.229 39.689", "Ni -4.279 7.652 40.189", "Si -1.078 4.114 39.054", "Si -2.252 6.872 41.066", "Ni -0.762 3.649 42.432", "Ni -1.870 5.993 43.142", "Si -2.930 4.332 41.829", "Si -4.090 6.748 43.606", "Ni -1.899 9.864 37.856", "Ni -5.660 9.812 45.120", "Ni 0.883 4.401 45.786", "Si -3.396 9.184 44.576", "Si -4.540 11.441 46.317", "Ni -2.997 8.345 47.832", "Ni -5.662 9.812 50.557", "Ni 0.883 4.413 51.214", "Ni -4.153 10.652 48.504", "Si -3.394 9.131 50.017", "Si -5.266 9.025 47.302", "Si 1.271 3.621 49.037", "Si -4.553 11.446 51.802", "Ni -3.007 8.348 53.259", "Ni -4.162 10.658 53.937", "Si -5.272 9.029 52.725", "Si 1.272 3.640 54.471", "Ni -0.269 6.713 45.117", "Ni -1.424 9.052 45.796", "Si 1.985 6.023 44.569", "Si 0.834 8.346 46.332", "Ni 2.389 5.254 47.828", "Ni -0.272 6.728 50.559", "Ni -1.425 9.032 51.223", "Ni 1.233 7.555 48.509", "Si 1.997 6.041 50.020", "Si 0.123 5.926 47.297", "Si -1.034 8.247 49.049", "Si 0.834 8.366 51.802", "Ni 2.382 5.269 53.259", "Ni 1.227 7.579 53.937", "Si 0.117 5.949 52.725", "Si -1.038 8.259 54.471", "Ni -2.580 11.380 45.085", "Ni -3.731 13.657 45.746", "Si -0.329 10.685 44.543", "Si -1.472 12.988 46.323", "Ni 0.073 9.875 47.836", "Ni -2.580 11.353 50.559", "Ni -3.732 13.654 51.218", "Ni -1.078 12.191 48.509", "Si -0.315 10.665 50.019", "Si -2.190 10.575 47.287", "Si -3.342 12.871 49.044", "Si -1.473 12.986 51.803", "Ni 0.073 9.888 53.259", "Ni -1.082 12.198 53.937", "Si -2.192 10.569 52.725", "Si -3.347 12.879 54.471", "Ni 2.803 8.238 45.111", "Ni -2.222 2.855 45.793", "Si -6.454 7.588 44.573", "Si 0.059 2.181 46.320", "Ni -6.080 6.805 47.826", "Ni 2.806 8.269 50.560", "Ni -2.194 2.874 51.222", "Ni 0.459 1.401 48.505", "Si -6.474 7.587 50.016", "Si 3.204 7.461 47.295", "Si -1.810 2.081 49.048", "Si 0.065 2.207 51.802", "Ni -6.087 6.809 53.259", "Ni 0.458 1.419 53.937", "Si 3.197 7.489 52.725", "Si -1.807 2.100 54.471", "Ni -3.364 5.193 45.120", "Ni -4.494 7.520 45.782", "Si -1.099 4.472 44.618", "Si -2.240 6.822 46.326", "Ni -0.705 3.707 47.825", "Ni -3.352 5.193 50.558", "Ni -4.503 7.495 51.216", "Ni -1.845 6.022 48.505", "Si -1.086 4.501 50.016", "Si -2.967 4.398 47.293", "Si -4.109 6.712 49.042", "Si -2.245 6.828 51.801", "Ni -0.697 3.729 53.259", "Ni -1.852 6.039 53.937", "Si -2.962 4.410 52.725", "Si -4.117 6.719 54.471"], "doped": ["Si 3.535 7.681 7.606", "Si 0.033 1.907 8.891", "Si -5.749 5.752 10.253", "Si -5.799 7.676 11.613", "Si -0.028 11.521 12.975", "Si -3.884 5.746 14.337", "Si 1.887 9.592 15.700", "Si -1.973 3.816 17.063", "Si -0.315 3.832 7.605", "Si 0.033 5.756 8.892", "Si -5.749 9.602 10.253", "Si 1.900 3.826 11.613", "Si -3.877 7.672 12.975", "Si -3.884 9.595 14.338", "Si -1.963 5.742 15.700", "Si -1.973 7.665 17.062", "Si -0.315 7.681 7.606", "Si 0.033 9.606 8.891", "Si 1.951 5.752 10.253", "Si 1.900 7.676 11.613", "Si -3.877 11.521 12.975", "Si -3.885 13.445 14.337", "Si -1.963 9.592 15.700", "Si -1.973 11.515 17.063", "Si -0.315 11.531 7.606", "Si -3.817 5.756 8.891", "Si -1.899 1.902 10.252", "Si -1.949 3.826 11.613", "Si 3.822 7.672 12.975", "Si -0.035 1.896 14.337", "Si -1.963 13.441 15.700", "Si -5.823 7.665 17.062", "Si -4.165 7.681 7.606", "Si -3.817 9.606 8.892", "Si -1.900 5.752 10.252", "Si -1.949 7.675 11.613", "Si -0.028 3.822 12.975", "Si -0.035 5.746 14.337", "Si -5.813 9.592 15.700", "Si -5.823 11.515 17.062", "Si -4.164 11.531 7.606", "Si -3.816 13.456 8.892", "Si -1.899 9.601 10.252", "Si -1.949 11.525 11.613", "Si -0.028 7.672 12.975", "Si -0.035 9.595 14.337", "Si 1.887 5.742 15.700", "Si 1.876 7.665 17.062", "H 2.062 7.680 7.402", "H -7.448 7.681 6.233", "H 0.252 3.832 6.233", "H -1.788 3.831 7.402", "H -1.788 7.683 7.403", "H 0.252 7.680 6.233", "H -1.788 11.531 7.403", "H -3.599 3.832 6.233", "H -5.638 7.681 7.403", "H -3.597 7.682 6.233", "H -5.637 11.531 7.404", "H -3.597 11.531 6.233", "Si -3.902 15.361 18.424", "Si -0.062 1.886 19.787", "Si -1.990 13.431 21.149", "Si -5.851 7.655 22.512", "Si -0.078 11.501 23.872", "Si -3.939 5.723 25.235", "Si 1.836 9.575 26.607", "Si -2.026 3.798 27.976", "Si -3.950 15.345 29.323", "Si -0.052 3.812 18.425", "Si -0.061 5.737 19.788", "Si -5.840 9.581 21.149", "Si -5.850 11.505 22.511", "Si -3.930 7.651 23.874", "Si -3.941 9.575 25.236", "Si -2.019 5.716 26.599", "Si -2.022 7.643 27.951", "Si -0.101 3.802 29.345", "Si -0.052 7.662 18.424", "Si -0.061 9.585 19.787", "Si 1.860 5.733 21.151", "Si 1.849 7.657 22.515", "Si -3.927 11.500 23.872", "Si -3.938 13.422 25.234", "Si -2.019 9.572 26.595", "Si -2.037 11.494 27.959", "Si -0.100 7.623 29.314", "Si -0.052 11.512 18.425", "Si -3.911 5.737 19.788", "Si 1.860 9.581 21.150", "Si -1.999 3.807 22.510", "Si -3.928 15.353 23.877", "Si -0.088 1.880 25.240", "Si -2.017 13.420 26.596", "Si -5.877 7.648 27.953", "Si -0.121 11.475 29.320", "Si -3.902 7.662 18.424", "Si -3.912 9.585 19.787", "Si -1.989 5.734 21.150", "Si -1.999 7.657 22.514", "Si -0.079 3.803 23.873", "Si -0.089 5.724 25.238", "Si -5.866 9.580 26.603", "Si -5.876 11.503 27.973", "Si -3.952 7.650 29.304", "Si -3.902 11.511 18.425", "Si -3.912 13.435 19.787", "Si -1.990 9.581 21.149", "Si -1.999 11.504 22.510", "Si -0.078 7.654 23.879", "Si -0.086 9.580 25.240", "Si 1.835 5.720 26.597", "Si 1.829 7.641 27.958", "Si -3.955 11.511 29.339", "Si -0.114 1.863 30.690", "Si -5.862 5.753 32.056", "Si -5.882 7.681 33.458", "Si -0.129 11.448 34.792", "Si -4.101 5.644 36.202", "Si -0.354 2.256 38.394", "Si -0.106 5.725 30.720", "Si -5.886 9.568 32.045", "Si -5.875 11.484 33.408", "Si -4.006 7.660 34.908", "Si -3.671 9.670 36.206", "Si -2.087 5.790 37.438", "Si -0.121 9.533 30.675", "Si 1.826 5.750 32.099", "Si 1.784 7.683 33.488", "Si -3.876 11.477 34.682", "Si -3.893 13.365 36.056", "Si -2.239 7.776 38.654", "Si -3.977 5.718 30.647", "Si 1.798 9.541 32.039", "Si -2.088 3.762 33.379", "Si -0.092 -0.023 34.842", "Si 0.141 1.972 36.110", "Si -2.174 13.071 37.639", "Si -3.965 9.569 30.674", "Si -2.084 5.686 32.019", "Si -2.155 7.577 33.393", "Si -0.164 3.806 34.703", "Si -0.136 5.697 36.079", "Si -5.679 10.418 37.325", "Si -3.955 13.441 30.713", "Si -2.048 9.521 32.033", "Si -1.983 11.477 33.335", "Si -0.253 7.631 34.718", "Si -0.515 9.511 36.121", "Si 1.871 5.135 37.218", "Ni -5.972 9.619 39.541", "Ni 0.865 4.399 40.431", "Si -3.839 9.686 38.924", "Si -4.612 11.436 40.747", "Ni -2.941 8.443 42.368", "Ni -4.102 10.678 42.961", "Si -5.199 9.022 41.758", "Si 1.308 3.621 43.612", "Ni -0.328 6.592 39.788", "Ni -1.130 9.086 40.220", "Si 1.970 6.145 39.345", "Si 0.975 8.256 40.770", "Ni 2.392 5.228 42.421", "Ni 1.256 7.560 43.039", "Si 0.131 5.889 41.935", "Si -0.999 8.264 43.608", "Ni -2.600 11.538 39.564", "Ni -3.755 13.616 40.489", "Si -0.416 11.008 39.099", "Si -5.186 5.388 40.726", "Ni 0.101 9.850 42.354", "Ni -1.032 12.214 42.981", "Si -2.109 10.610 41.682", "Si -3.289 12.889 43.518", "Ni 3.134 8.190 39.772", "Ni -2.304 2.754 40.298", "Si -6.315 7.218 39.159", "Si 0.034 2.202 41.034", "Ni -5.966 6.826 42.359", "Ni 0.560 1.418 43.127", "Si 3.288 7.453 41.977", "Si -1.797 2.066 43.611", "Ni -3.077 5.240 39.643", "Ni -4.270 7.646 40.135", "Si -1.049 4.355 39.161", "Si -2.199 6.874 41.005", "Ni -0.719 3.715 42.452", "Ni -1.852 6.018 43.116", "Si -2.905 4.368 41.803", "Si -4.056 6.747 43.603", "Ni -1.964 9.914 37.758", "Ni -5.617 9.822 45.125", "Ni 0.907 4.418 45.799", "Si -3.364 9.181 44.549", "Si -4.511 11.449 46.321", "Ni -2.974 8.350 47.830", "Ni -5.650 9.816 50.556", "Ni 0.894 4.417 51.214", "Ni -4.130 10.659 48.504", "Si -3.380 9.133 50.015", "Si -5.239 9.029 47.301", "Si 1.290 3.628 49.036", "Si -4.544 11.450 51.802", "Ni -3.007 8.349 53.259", "Ni -4.162 10.658 53.937", "Si -5.272 9.029 52.725", "Si 1.272 3.640 54.471", "Ni -0.244 6.733 45.102", "Ni -1.397 9.057 45.778", "Si 2.010 6.044 44.573", "Si 0.863 8.363 46.320", "Ni 2.410 5.263 47.829", "Ni -0.258 6.732 50.557", "Ni -1.416 9.035 51.223", "Ni 1.254 7.565 48.500", "Si 2.009 6.048 50.017", "Si 0.140 5.941 47.295", "Si -1.014 8.253 49.047", "Si 0.844 8.370 51.801", "Ni 2.382 5.269 53.259", "Ni 1.227 7.579 53.937", "Si 0.117 5.949 52.725", "Si -1.038 8.259 54.471", "Ni -2.556 11.379 45.069", "Ni -3.707 13.662 45.749", "Si -0.301 10.690 44.523", "Si -1.450 12.993 46.316", "Ni 0.093 9.882 47.832", "Ni -2.568 11.357 50.558", "Ni -3.723 13.659 51.217", "Ni -1.063 12.193 48.502", "Si -0.304 10.669 50.016", "Si -2.169 10.575 47.277", "Si -3.323 12.877 49.044", "Si -1.464 12.990 51.803", "Ni 0.073 9.888 53.259", "Ni -1.082 12.198 53.937", "Si -2.192 10.569 52.725", "Si -3.347 12.879 54.471", "Ni 2.842 8.259 45.101", "Ni -2.197 2.868 45.786", "Si -6.411 7.582 44.584", "Si 0.091 2.199 46.316", "Ni -6.060 6.809 47.823", "Ni 2.819 8.274 50.558", "Ni -2.186 2.876 51.222", "Ni 0.480 1.408 48.499", "Si -6.461 7.591 50.014", "Si 3.226 7.471 47.288", "Si -1.793 2.090 49.046", "Si 0.075 2.212 51.802", "Ni -6.087 6.809 53.259", "Ni 0.458 1.419 53.937", "Si 3.197 7.489 52.725", "Si -1.807 2.100 54.471", "Ni -3.339 5.195 45.111", "Ni -4.455 7.525 45.781", "Si -1.074 4.504 44.621", "Si -2.214 6.830 46.320", "Ni -0.685 3.715 47.827", "Ni -3.342 5.196 50.556", "Ni -4.493 7.500 51.214", "Ni -1.828 6.028 48.501", "Si -1.076 4.506 50.017", "Si -2.949 4.405 47.290", "Si -4.091 6.715 49.039", "Si -2.236 6.831 51.800", "Ni -0.697 3.729 53.259", "Ni -1.852 6.039 53.937", "Si -2.962 4.410 52.725", "Si -4.117 6.719 54.471", "Cl -2.610 1.082 37.080"]}, "notes_on_the_results": {"warnings": ["Inside NiSi, r²SCAN puts Cl 1.87 eV lower in place of Si, so the main value from there isn't counted from its lowest site."]}, "run_times": ["r²SCAN relaxation in our DFT code, 58 runs (271 to 272 atoms): 374 to 1,931 s each on 16 vCPUs (AMD EPYC, Intel Xeon).", "search of the dopant's sites with the learned potential PET-MAD (271 atoms): 2,342 s on 16 vCPUs (AMD EPYC).", "r²SCAN single point in our DFT code, 10 runs (2 to 272 atoms): 3 to 377 s each on 16 vCPUs (AMD EPYC).", "r²SCAN relaxation in our DFT code, 4 runs (272 atoms): 353 to 1,040 s each on 32 vCPUs (AMD EPYC).", "r²SCAN single point in our DFT code, 17 runs (271 to 543 atoms): 327 to 987 s each on 32 vCPUs (AMD EPYC).", "HSE06 single point in our DFT code, 4 runs (271 to 272 atoms): 830 to 1,128 s each on 60 vCPUs (Intel Xeon).", "HSE06 single point in our DFT code, 4 runs (271 to 272 atoms): 442 to 539 s each on 32 vCPUs (AMD EPYC).", "r²SCAN relaxation in our DFT code, 4 runs (542 to 543 atoms): 796 to 1,434 s each on 60 vCPUs (AMD EPYC, Intel Xeon).", "run in our DFT code that needed a larger machine (543 atoms): 1,729 s on 32 vCPUs (AMD EPYC).", "r²SCAN single point in our DFT code (543 atoms): 1,145 s on 60 vCPUs (Intel Xeon).", "r²SCAN band edges of a bulk crystal in our DFT code, 2 runs (2 atoms): 5 s each on 16 vCPUs (AMD EPYC).", "HSE06 band edges of a bulk crystal in our DFT code (2 atoms): 7 s on 16 vCPUs (AMD EPYC)."]}